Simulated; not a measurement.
{"material": "amorphous SiO₂/largely crystalline HfO₂ with an oxide layer of 75% Sr and 25% Te", "family": "dipole layers between amorphous silica and largely crystalline hafnia", "design": {"dopant": "Te", "codopant": "Sr", "share": 75}, "added_cations_1e14_per_cm2": {"Sr": 5.44, "Te": 1.81}, "method": "Learned potentials made this structure. NEP89 quenched the two films, and PET-MAD relaxed them, and then, with every mass set to 25 u, melted the middle of the stack at 5000 K, held it at 3200 K for 4.5 ps, cooled it to 1400 K in 9 ps and then to 100 K, and relaxed it. r²SCAN at 500 eV (PAW, Γ point, dipole correction) then relaxed it for up to 12 steps, towards 0.12 eV/Å. Atoms tagged 0 stayed where the potentials put them, and those tagged 2 moved as one body. The undoped stacks' and crystalline oxides' values were calculated beforehand in the DFT code, with the same PAW files. A threshold shift is the vacuum step of a blank, which is the same stack with a layer of HfO₂, less this stack's.", "check_against_measurements": "This method missed its check: for six elements, differences between mean shifts were 0.32 V off, where 0.25 was allowed and predicting no change gives 0.44. That supports a large change's direction, and not its size. The other quantities are unchecked. Measured with Sr alone, in other stacks: the most negative of five caps of unknown dose (Kirsch et al., Applied Physics Letters, 2008), whose shifts were 0.25 to 0.6 V in size (Sivasubramani et al., VLSI Symposium 2007). No measured shift was compared for Te.", "limits": "There is no silicon channel, gate metal or fixed charge, and the layer was put at the interface by hand. The potentials have no explicit long-range electrostatics. PET-MAD's energies favour large dipoles more than r²SCAN's do, so it probably exaggerates differences between layers. The slab's free faces can set its gap. The melt's height is fixed by an assumed volume for each oxide, which the added thickness mostly repeats.", "note": "This is one small glass. Its step scatters from glass to glass by 0.6 to 1.2 V, depending on the layer, so only the mean of many is a prediction. A state's shares are as the DFT code divides it among the atoms, and another division would give other shares.", "zero_of_the_shifts": "The blank only adds HfO₂ to HfO₂, which should shift nothing, yet its vacuum step lies 0.26 ± 0.05 V from that of the stack with no layer, for an unknown cause. So the zero of these shifts is unsure by about that much, and those from the blank were mostly more negative than the measured ones.", "threshold_shift_of_all_cells_V": {"mean": -1.175, "standard_error": 0.09, "cells": 128, "mean_from_the_stack_with_no_layer": -0.911}, "r2SCAN": {"vacuum_step_hafnia_less_silica_eV": 2.11, "slab_gap_eV": 2.649, "highest_filled_state_shares": {"O": 0.95, "Si": 0.0, "Hf": 0.05, "Sr": 0.0, "Te": 0.0}, "lowest_empty_state_shares": {"O": 0.68, "Si": 0.28, "Hf": 0.0, "Sr": 0.04, "Te": 0.0}, "threshold_shift_V": -2.564, "largest_force_left_eV_per_angstrom": 0.042, "dopants": {"Sr": {"effective_coordination_number": 5.16, "oxygen_bond_angstrom": 2.539, "share_of_its_oxygens_on_Si": 0.6, "share_of_its_oxygens_on_Hf": 0.52}, "Te": {"effective_coordination_number": 3.43, "oxygen_bond_angstrom": 1.937, "share_of_its_oxygens_on_Si": 0.14, "share_of_its_oxygens_on_Hf": 0.71}}, "Si_O_Si_bridges": 41, "oxygens_on_one_Si": 14, "O_O_bonds": 0}, "structure_from_the_learned_potentials": {"cell_angstrom": [10.5, 10.5, 30.0], "elements": "O O Si Si Si O O O Si O O Si O O Si O Si O Si Si O O O O O Si O Si O O O O Si O Si Si O O Si O O O O Si O O O O O O Si O O Si O O O O O O Si O Si O Si Si O O O Si Si O O O O O O O Hf O O Hf O Hf O Hf Hf O Hf O Hf Hf O O Hf O O O Hf O O O O O O Hf O O Hf O O Hf O O Hf O Hf O Hf O Hf Hf Hf O Hf O Hf O O O Hf O O O O O O O O O Hf O O Hf Sr O O O Te Sr Sr O Te Sr O O O Sr O O O Sr", "tags": "111000111001100110111010000111100000001000100111101011110011111010111000221111211121221112211211222122211221112111112111122122111212121122111112111111111111111111", "positions_angstrom": [[5.618, 9.777, 11.406], [9.579, 0.733, 10.79], [0.924, 6.788, 11.244], [5.177, 0.056, 7.106], [10.236, 8.836, 7.492], [8.065, 0.122, 8.805], [6.902, 2.92, 12.828], [3.446, 9.139, 12.939], [8.204, 0.397, 16.404], [1.141, 4.42, 7.885], [4.697, 5.555, 5.925], [1.896, 4.661, 13.501], [8.7, 5.122, 15.72], [2.021, 5.082, 5.52], [1.091, 3.98, 6.319], [1.447, 8.31, 11.503], [4.998, 9.656, 12.945], [6.965, 6.523, 7.068], [9.098, 10.027, 9.923], [4.577, 4.129, 9.464], [1.08, 6.317, 9.673], [5.476, 10.496, 8.669], [8.079, 6.818, 9.454], [4.266, 1.364, 6.707], [8.49, 2.088, 7.076], [3.159, 6.142, 6.051], [2.283, 10.496, 5.735], [5.359, 0.398, 10.245], [1.558, 5.649, 12.191], [1.706, 2.353, 10.5], [5.323, 3.975, 10.883], [9.384, 10.019, 6.696], [2.674, 8.983, 6.249], [4.204, 9.258, 6.826], [2.622, 1.268, 6.719], [8.585, 3.684, 6.732], [8.774, 4.814, 7.913], [2.877, 6.382, 7.638], [2.869, 1.687, 9.585], [6.706, 0.15, 6.499], [2.934, 7.616, 5.367], [1.292, 8.655, 7.08], [3.768, 0.71, 10.489], [8.154, 0.487, 7.227], [1.854, 2.555, 6.14], [8.399, 8.955, 10.951], [3.228, 4.983, 9.706], [5.185, 0.461, 13.835], [3.94, 2.728, 8.963], [9.471, 7.399, 7.299], [6.704, 3.137, 11.24], [7.084, 4.106, 6.141], [7.237, 6.836, 11.964], [1.316, 2.1, 12.138], [6.38, 1.621, 10.59], [5.927, 8.472, 13.663], [10.009, 3.853, 5.886], [5.543, 4.683, 8.289], [0.879, 9.203, 13.889], [9.794, 6.717, 11.499], [8.382, 7.326, 10.944], [6.488, 5.892, 14.26], [1.864, 9.436, 12.654], [2.164, 1.002, 8.279], [6.996, 7.24, 13.54], [2.068, 5.464, 8.701], [1.692, 0.532, 12.332], [2.347, 3.114, 12.929], [7.993, 3.848, 10.671], [8.352, 6.4, 7.931], [6.032, 5.204, 6.815], [10.206, 9.215, 9.072], [9.36, 3.361, 22.988], [1.854, 10.222, 22.37], [9.866, 1.858, 21.015], [4.853, 6.835, 19.14], [0.611, 4.567, 14.418], [2.873, 8.108, 20.939], [3.296, 8.622, 22.818], [7.631, 7.088, 19.213], [7.588, 4.527, 20.992], [9.977, 8.515, 15.095], [9.938, 8.705, 24.633], [5.761, 3.688, 21.474], [1.885, 1.627, 24.294], [3.066, 1.585, 22.632], [9.061, 8.536, 18.769], [4.976, 5.658, 21.704], [6.138, 2.739, 17.786], [4.114, 3.404, 22.784], [8.671, 1.442, 22.784], [0.617, 0.109, 20.572], [2.187, 6.824, 18.85], [6.795, 4.778, 23.529], [5.913, 0.013, 21.646], [5.102, 3.808, 19.423], [9.751, 7.055, 22.747], [7.197, 7.768, 24.56], [5.922, 6.642, 23.608], [7.37, 1.973, 19.039], [9.865, 10.197, 22.493], [1.489, 3.577, 22.495], [1.966, 8.673, 24.448], [6.817, 1.978, 21.989], [7.675, 9.676, 17.36], [0.611, 6.948, 24.208], [1.708, 6.837, 22.51], [2.031, 1.772, 20.983], [6.165, 7.611, 20.555], [2.394, 5.091, 20.74], [1.877, 5.052, 24.518], [3.167, 1.609, 19.189], [5.137, 9.344, 19.901], [3.661, 8.392, 16.963], [9.342, 1.832, 18.779], [3.31, 5.446, 16.953], [8.704, 5.265, 22.749], [0.152, 8.608, 20.288], [0.911, 3.439, 20.424], [6.904, 1.396, 16.197], [1.01, 6.835, 20.504], [3.008, 5.198, 22.809], [0.496, 3.41, 24.189], [9.956, 8.4, 16.996], [8.367, 8.565, 23.154], [9.88, 1.445, 24.476], [3.48, 8.48, 19.041], [10.181, 5.15, 21.04], [9.985, 3.814, 18.842], [7.364, 10.358, 23.152], [3.598, 5.236, 19.029], [9.901, 5.236, 24.529], [0.886, 1.627, 19.018], [5.381, 8.413, 22.371], [7.417, 6.91, 22.125], [2.441, 10.217, 19.251], [3.926, 6.788, 23.87], [4.292, 0.046, 23.056], [7.464, 9.197, 20.924], [9.453, 10.421, 19.33], [8.642, 5.256, 19.461], [5.918, 4.002, 16.068], [4.529, 1.49, 20.788], [0.672, 10.295, 24.082], [8.259, 0.806, 12.865], [7.426, 4.509, 17.986], [10.323, 2.613, 12.356], [9.393, 1.374, 16.875], [6.994, 5.565, 16.32], [8.969, 4.588, 13.293], [0.544, 5.114, 16.852], [2.399, 3.526, 18.836], [3.271, 6.873, 15.665], [9.862, 2.91, 9.807], [10.064, 6.577, 18.896], [8.791, 10.211, 14.994], [1.406, 7.089, 15.578], [4.829, 3.1, 14.084], [3.259, 5.119, 14.215], [8.478, 7.604, 14.118], [4.481, 1.548, 17.646], [5.316, 10.074, 16.308]]}, "structure_after_r2SCAN": {"cell_angstrom": [10.5, 10.5, 30.0], "elements": "O O Si Si Si O O O Si O O Si O O Si O Si O Si Si O O O O O Si O Si O O O O Si O Si Si O O Si O O O O Si O O O O O O Si O O Si O O O O O O Si O Si O Si Si O O O Si Si O O O O O O O Hf O O Hf O Hf O Hf Hf O Hf O Hf Hf O O Hf O O O Hf O O O O O O Hf O O Hf O O Hf O O Hf O Hf O Hf O Hf Hf Hf O Hf O Hf O O O Hf O O O O O O O O O Hf O O Hf Sr O O O Te Sr Sr O Te Sr O O O Sr O O O Sr", "tags": "111000111001100110111010000111100000001000100111101011110011111010111000221111211121221112211211222122211221112111112111122122111212121122111112111111111111111111", "positions_angstrom": [[5.596, 9.704, 11.344], [9.547, 0.721, 10.803], [0.891, 6.726, 11.252], [5.177, 0.056, 7.106], [10.236, 8.836, 7.492], [8.065, 0.122, 8.805], [6.906, 2.929, 12.81], [3.445, 9.112, 12.89], [8.131, 0.328, 16.32], [1.141, 4.42, 7.885], [4.697, 5.555, 5.925], [1.862, 4.561, 13.481], [8.646, 5.115, 15.747], [2.021, 5.082, 5.52], [1.091, 3.98, 6.319], [1.416, 8.233, 11.55], [5.004, 9.605, 12.902], [6.965, 6.523, 7.068], [9.088, 10.014, 9.935], [4.568, 4.127, 9.461], [1.081, 6.321, 9.659], [5.476, 10.496, 8.669], [8.055, 6.813, 9.436], [4.266, 1.364, 6.707], [8.49, 2.088, 7.076], [3.159, 6.142, 6.051], [2.283, 10.496, 5.735], [5.35, 0.376, 10.251], [1.467, 5.528, 12.154], [1.69, 2.341, 10.48], [5.291, 3.946, 10.879], [9.384, 10.019, 6.696], [2.674, 8.983, 6.249], [4.204, 9.258, 6.826], [2.622, 1.268, 6.719], [8.585, 3.684, 6.732], [8.774, 4.814, 7.913], [2.877, 6.382, 7.638], [2.866, 1.696, 9.583], [6.706, 0.15, 6.499], [2.934, 7.616, 5.367], [1.292, 8.655, 7.08], [3.769, 0.723, 10.475], [8.154, 0.487, 7.227], [1.854, 2.555, 6.14], [8.387, 8.927, 10.93], [3.23, 4.991, 9.7], [5.202, 0.442, 13.732], [3.908, 2.746, 8.926], [9.471, 7.399, 7.299], [6.683, 3.12, 11.231], [7.084, 4.106, 6.141], [7.195, 6.809, 11.925], [1.291, 2.04, 12.115], [6.357, 1.6, 10.597], [5.935, 8.435, 13.623], [10.009, 3.853, 5.886], [5.543, 4.683, 8.289], [0.913, 9.233, 13.936], [9.76, 6.666, 11.457], [8.354, 7.302, 10.938], [6.489, 5.848, 14.22], [1.853, 9.395, 12.665], [2.164, 1.002, 8.279], [7.001, 7.198, 13.519], [2.068, 5.464, 8.701], [1.647, 0.463, 12.237], [2.332, 3.018, 12.914], [7.935, 3.828, 10.588], [8.352, 6.4, 7.931], [6.032, 5.204, 6.815], [10.206, 9.215, 9.072], [9.255, 3.317, 22.884], [1.749, 10.178, 22.265], [9.771, 1.835, 20.904], [4.731, 6.805, 19.016], [0.591, 4.436, 14.415], [2.757, 8.065, 20.831], [3.192, 8.578, 22.714], [7.504, 7.025, 19.099], [7.488, 4.469, 20.89], [10.005, 8.43, 15.104], [9.834, 8.662, 24.528], [5.673, 3.65, 21.41], [1.78, 1.583, 24.19], [2.961, 1.542, 22.527], [8.936, 8.505, 18.741], [4.873, 5.625, 21.574], [6.021, 2.702, 17.74], [4.009, 3.36, 22.68], [8.566, 1.399, 22.679], [0.521, 0.066, 20.478], [2.07, 6.769, 18.75], [6.69, 4.734, 23.424], [5.805, -0.031, 21.54], [4.998, 3.758, 19.319], [9.646, 7.012, 22.643], [7.092, 7.725, 24.455], [5.817, 6.598, 23.503], [7.252, 1.878, 18.931], [9.76, 10.153, 22.388], [1.384, 3.534, 22.39], [1.861, 8.63, 24.344], [6.705, 1.93, 21.885], [7.569, 9.627, 17.286], [0.506, 6.904, 24.104], [1.603, 6.794, 22.405], [1.926, 1.742, 20.87], [6.042, 7.558, 20.445], [2.288, 5.051, 20.637], [1.772, 5.009, 24.413], [3.031, 1.574, 19.076], [5.01, 9.294, 19.78], [3.49, 8.377, 16.842], [9.238, 1.783, 18.691], [3.227, 5.45, 16.848], [8.599, 5.222, 22.645], [0.048, 8.565, 20.218], [0.797, 3.398, 20.332], [6.838, 1.332, 16.073], [0.897, 6.795, 20.418], [2.903, 5.154, 22.704], [0.392, 3.366, 24.084], [9.91, 8.469, 16.982], [8.262, 8.521, 23.05], [9.776, 1.401, 24.372], [3.346, 8.444, 18.957], [10.072, 5.119, 20.943], [9.864, 3.766, 18.756], [7.259, 10.315, 23.048], [3.491, 5.202, 18.962], [9.796, 5.192, 24.425], [0.788, 1.596, 18.899], [5.276, 8.37, 22.266], [7.308, 6.869, 22.012], [2.322, 10.18, 19.146], [3.822, 6.745, 23.765], [4.187, 0.002, 22.952], [7.359, 9.149, 20.766], [9.365, 10.386, 19.253], [8.546, 5.226, 19.387], [5.855, 3.971, 16.008], [4.408, 1.433, 20.672], [0.568, 10.251, 23.978], [8.213, 0.807, 12.931], [7.324, 4.453, 17.927], [10.31, 2.6, 12.314], [9.315, 1.317, 16.784], [6.92, 5.524, 16.306], [8.937, 4.576, 13.372], [0.519, 5.006, 16.856], [2.282, 3.508, 18.701], [3.151, 6.872, 15.594], [9.839, 2.901, 9.857], [9.954, 6.553, 18.801], [8.746, 10.11, 14.94], [1.265, 7.025, 15.492], [4.801, 3.039, 14.076], [3.226, 5.061, 14.136], [8.505, 7.529, 14.051], [4.377, 1.508, 17.54], [5.243, 10.034, 16.32]]}, "run_times": ["melt and quench of 2 cells with the learned potential PET-MAD, 64 runs (162 atoms): 2,706 to 5,179 s each on 4 vCPUs (AMD EPYC, Intel Xeon).", "r²SCAN relaxation, 128 runs (162 atoms): 121 to 1,333 s each on 16 vCPUs (AMD EPYC, Intel Xeon).", "HSE06 single point, 4 runs (162 atoms): 609 to 1,243 s each on 16 vCPUs (AMD EPYC, Intel Xeon)."]}